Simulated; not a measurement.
{"formula": "Ti3ZnB4", "space_group": "Pmmm", "property": "plasma frequency and Fermi velocity", "method": {"name": "r²SCAN", "program": "The DFT code and BoltzTraP2 26.3.1", "known_error": "In our tests on 28 metals, its plasma frequencies missed the measured ones by 13% in the median and were mostly too high, most of all in the magnets Fe and FeSn, at 1.7 and 2.6 times the measured."}, "notes": ["BoltzTraP2 interpolated the bands from 2700 irreducible k-points. The sums over the Fermi surface are at 300 K, without spin–orbit coupling. The plasma frequency is Drude's, unscreened. All electrons are taken to have one mean free path λ, which isn't calculated. Correlations that make electrons heavier are left out."], "values": {"plasma_frequency_eV": 2.85, "rms_fermi_velocity_1e5_m_per_s": 4.16, "resistivity_times_mean_free_path_1e-16_ohm_m2": 26.5, "lowest_plasma_frequency_eV": 2.1, "highest_plasma_frequency_eV": 3.28, "resistivity_times_mean_free_path_along_best_axis_1e-16_ohm_m2": 19.4, "resistivity_times_mean_free_path_along_worst_axis_1e-16_ohm_m2": 44.6}, "structure": {"cell": {"a": 3.026, "b": 3.242, "c": 8.252}, "sites": [["Ti", "1a", 0, 0, 0], ["Ti", "2s", 0.5, 0, 0.3073], ["Zn", "1g", 0, 0.5, 0.5], ["B", "2r", 0, 0.5, 0.2132], ["B", "2t", 0.5, 0.5, 0.1079]], "relaxed_in": "r²SCAN", "starting_structure": "a calculated one, made by putting other elements into a structure from the Materials Project or the Crystallography Open Database and relaxing it with the learned potential PET-OMat"}, "ground_state": {"method": "r²SCAN", "program": "dft", "energy_above_hull_meV_per_atom": 14, "magnetic_order": "none"}, "notes_on_the_results": {"notes": ["The plasma frequency is 3.28 eV along b, 3.02 along a and 2.10 along c, with a root mean square of 2.85. On their own k-mesh, these sums have 0.18 states per eV and atom at the Fermi level.", "The resistivity times λ is 19.4 × 10⁻¹⁶ Ω m² along b, 25.6 along a and 44.6 along c, with a harmonic mean of 26.5."]}, "run_times": {"this_property": ["r²SCAN single point with band energies, 6 runs (8 atoms, 528 k-points): from 12 s (bands at 168 k-points) to 36 s (bands at 420 k-points) on 4 vCPUs, summing to 2.0 min.", "r²SCAN single point with band energies (8 atoms, 528 k-points, bands at 2,700 k-points): 12 s on 16 vCPUs (AMD EPYC).", "BoltzTraP2, band interpolation and Boltzmann transport, 4 runs (8 atoms, 4 bands): from 4 s (420 irreducible k-points) to 41 s (2,700 irreducible k-points) on 4 vCPUs (AMD EPYC), summing to 56 s.", "Together these used 15 vCPU-minutes."]}}